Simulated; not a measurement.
{"interface": "Mo(110) under a silica sheet that faces it with 4 methyl groups", "series": ["Mo(110) under sheets of methylated silica", "Metals under a silica sheet that faces them with 4 methyl groups"], "model": "One (111) layer of cristobalite, Si8O12 in a cell, with four methyl groups on its far side, stands for a low-k film. It takes the lattice of a slab of four metal layers, of which two are held. A real film is amorphous, porous and thicker, and a deposited metal can react with it.", "method": "Plane-wave PAW calculations in the DFT code, at 0 K and with no zero-point energy, in a cell 30 Å high with a dipole correction, and a smooth cutoff centred on 570 eV. The structures were relaxed in r²SCAN+rVV10, with 3×3 k-points and 0.25 eV of Gaussian smearing. The values are single points on those, at that lattice. The functionals have 4×4 or 5×5 k-points and 0.2 eV of Gaussian smearing, extrapolated to none, and a search for lower electronic states. The RPA is on PBEsol's orbitals, without spin, on 3×3 k-points with 0.1 eV of Fermi–Dirac smearing and a screening cutoff of 200 eV.", "search": "The learned potential PET-MAD and D3 relaxed 96 random starts of the sheet on the metal, and 48 of the free one. r²SCAN+rVV10 then relaxed 5 and 4 of the low forms in which the sheet stayed whole, and the lowest of each counts. No reaction of the groups was searched for.", "known_errors": "With 2×2 k-points, or a screening cutoff of 150 eV, the RPA's values moved by up to 0.014 J/m² (4%) in three cases on Ru, and by up to 0.026 (14%) in two on Cu. Finer runs than ours didn't finish. With a methylated sheet raised by 4.5 Å, on Ru and on Cu, it gave within 0.003 J/m² of zero. In five cases another random search moved r²SCAN+rVV10's value by under 1% in four, and by 0.04 J/m² (14%) in one. One sheet lacks the dispersion of a thicker film's deeper layers, so its works are probably low.", "lab_check": "This sort has had no lab check, as a brief search found no measured work of adhesion on a low-k film. The nearest value that we have, compared after ours were known, is 0.8 J/m² for solid Cu on SiO2 at 500 °C (Furuya 1995, doi:10.1063/1.360604, from its abstract). For Cu under the hydroxylated sheet the RPA is 82% below that, and r²SCAN+rVV10 63%, though that silica's surface groups are unknown to us.", "doubts": ["Some of these results are doubtful; see the notes after them."], "result": {"quantity": "the work of adhesion, in J/m²", "about": "It's against the bare metal and the free sheet, each relaxed on that lattice. In each method the sheet was also raised rigidly by 0.2 and 0.5 Å, and the work is the largest on a parabola through those three points, within that range, so a rise of 0 means there or closer.", "values": {"r²SCAN+rVV10": 0.198, "r²SCAN": 0.036, "rev-vdW-DF2": 0.151, "RPBE+D4": 0.22, "RPA": 0.103}, "rise_of_the_sheet_A": {"r²SCAN+rVV10": 0.0, "r²SCAN": 0.38, "rev-vdW-DF2": 0.13, "RPBE+D4": 0.0, "RPA": 0.33}}, "r²SCAN+rVV10": {"area_A2": 83.8, "shortest_distance_to_the_metal_A": {"C": 3.14, "H": 2.54, "O": 5.04, "Si": 4.89}, "work_function_eV": {"bare": 4.76, "covered, which includes the sheet's own dipole": 3.75}, "free_sheets_vacuum_level_on_its_far_side_less_its_near_sides_eV": 0.0, "bader_charge_of_the_sheet_e": -0.16}, "structure": {"about": "Relaxed in r²SCAN+rVV10, in Å.", "cell": [[5.445, 7.7, 0.0], [-7.26, 5.133, 0.0], [0.0, 0.0, 30.0]], "atoms": ["Mo -3.630 2.567 7.500", "Mo -4.537 1.283 9.723", "Mo -5.443 0.002 11.959", "Mo -6.348 -1.281 14.153", "Mo -4.537 5.133 7.500", "Mo -5.445 3.850 9.723", "Mo -6.358 2.571 11.960", "Mo -7.259 1.282 14.059", "Mo 0.000 -0.000 7.500", "Mo -0.907 -1.283 9.723", "Mo -1.815 -2.568 11.955", "Mo -2.723 -3.851 14.089", "Mo -0.907 2.567 7.500", "Mo -1.815 1.283 9.723", "Mo -2.717 -0.004 11.960", "Mo -3.633 -1.282 14.057", "Mo -1.815 5.133 7.500", "Mo -2.722 3.850 9.723", "Mo -3.630 2.565 11.951", "Mo -4.535 1.288 14.095", "Mo -2.722 7.700 7.500", "Mo -3.630 6.417 9.723", "Mo -4.538 5.134 11.958", "Mo -5.441 3.850 14.059", "Mo 1.815 2.567 7.500", "Mo 0.907 1.283 9.723", "Mo 0.000 0.001 11.964", "Mo -0.908 -1.285 14.149", "Mo 0.907 5.133 7.500", "Mo 0.000 3.850 9.723", "Mo -0.906 2.565 11.960", "Mo -1.812 1.286 14.066", "Mo 0.000 7.700 7.500", "Mo -0.907 6.417 9.723", "Mo -1.815 5.132 11.962", "Mo -2.725 3.847 14.103", "Mo -0.907 10.267 7.500", "Mo -1.815 8.983 9.723", "Mo -2.716 7.696 11.961", "Mo -3.631 6.414 14.062", "Mo 3.630 5.133 7.500", "Mo 2.722 3.850 9.723", "Mo 1.816 2.568 11.954", "Mo 0.910 1.291 14.118", "Mo 2.722 7.700 7.500", "Mo 1.815 6.417 9.723", "Mo 0.901 5.138 11.959", "Mo 0.002 3.847 14.064", "Si -3.059 3.195 19.330", "Si -0.709 1.544 20.390", "O -1.626 2.838 20.023", "O -4.238 2.564 20.264", "O -3.224 4.812 19.330", "C -3.152 2.573 17.603", "H -2.333 2.983 16.999", "H -4.094 2.864 17.127", "H -3.076 1.482 17.566", "C -1.129 0.896 22.061", "H -0.911 1.634 22.835", "H -2.193 0.653 22.112", "H -0.564 -0.011 22.286", "Si 1.927 2.477 19.218", "Si 4.332 0.939 20.317", "O 3.422 2.189 19.803", "O 0.856 1.982 20.349", "O 1.764 4.085 19.031", "C 1.667 1.617 17.612", "H 0.665 1.806 17.211", "H 1.801 0.539 17.729", "H 2.395 1.971 16.872", "C 3.973 0.530 22.074", "H 4.209 1.370 22.731", "H 2.915 0.289 22.195", "H 4.558 -0.333 22.402", "Si -5.842 -0.632 18.981", "Si -3.487 -2.311 19.992", "O -4.313 -1.070 19.331", "O -6.805 -1.216 20.161", "O -5.940 0.990 18.993", "C -6.345 -1.285 17.330", "H -7.388 -1.040 17.106", "H -6.224 -2.370 17.295", "H -5.694 -0.828 16.562", "C -4.041 -2.653 21.714", "H -5.099 -2.923 21.721", "H -3.475 -3.479 22.150", "H -3.907 -1.775 22.350", "Si -0.820 -1.182 19.038", "Si 1.449 -2.951 20.101", "O 0.665 -1.644 19.519", "O -1.909 -1.913 20.001", "O -0.957 0.424 19.231", "C -1.103 -1.611 17.267", "H -2.111 -1.317 16.957", "H -0.991 -2.687 17.110", "H -0.361 -1.080 16.646", "C 0.765 -3.454 21.735", "H 0.879 -2.650 22.465", "H -0.300 -3.679 21.639", "H 1.269 -4.341 22.121"]}, "notes_on_the_results": {"doubts": ["In RPBE+D4 the DFT code warned of dispersion_reference_change.", "In RPA the DFT code warned of large_rpa_mesh_correction."]}, "run_times": ["r²SCAN+rVV10 relaxation of a bulk crystal, in the DFT code (2 atoms): 9 s on 8 vCPUs (AMD EPYC).", "r²SCAN+rVV10 relaxation, in the DFT code (48 atoms): 11 s on one H200.", "relaxations with the learned potential PET-MAD and D3, and not DFT, 2 runs (52 to 100 atoms): 127 to 495 s each on 16 vCPUs (AMD EPYC).", "r²SCAN+rVV10 relaxation, in the DFT code, 9 runs (52 to 100 atoms): 28 to 500 s each on 16 vCPUs (AMD EPYC).", "r²SCAN+rVV10 single point, in the DFT code, 6 runs (48 to 100 atoms): 10 to 48 s each on one H200.", "r²SCAN single point, in the DFT code, 5 runs (48 to 100 atoms): 12 to 43 s each on one H200.", "rev-vdW-DF2 single point, in the DFT code, 5 runs (48 to 100 atoms): 14 to 30 s each on one H200.", "RPBE+D4 single point, in the DFT code, 5 runs (48 to 100 atoms): 11 to 26 s each on one H200.", "RPA@PBEsol single point, in the DFT code, 5 runs (48 to 100 atoms): 69 to 455 s each on one H200."]}